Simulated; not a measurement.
{"formula": "V2MnRu5", "space_group": "I4/mmm", "property": "orbital make-up of the electronic states", "method": {"name": "r²SCAN, with Löwdin's projections of the states", "program": "our DFT code", "known_error": "In our tests on 61 crystals, our DFT code and VASP agreed within 0.05 eV on a centre and 1 point on a share nine times in ten, but another choice of orbitals often changes a share by 10 to 60% of itself, and typically moves a centre by 0.1 eV, or by 0.3 for an early metal's d and 0.7 for a metal's p."}, "notes": ["Our DFT code projects the states on free atoms' orbitals, made orthogonal by Löwdin's method, and our own script averages over energy, so counts and shares are approximate.", "A shell's centre is the mean energy of the middle 80% of its filled states, over all its element's atoms, and its marks are the means around their 10% and 90% points. Its count includes its share of the bonds, so a formally empty shell has one too.", "Energies are from the Fermi level, and states are counted down to −12 eV, or −17 for V 3d. A shell may have gaps between its marks, so its centre is a mean and needn't be a level. Weight in a distant band can pull a mark far out, and the centre too.", "Densities of states are of both spins, and are converged to about 5%, except beside narrow peaks and in dips. Those at the Fermi level are averaged over about 0.1 eV, so beside a steep edge they take in its tail.", "The rest of the states lies in shells that aren't named, such as most elements' outer s, or in no orbital, as between the atoms. Most metals' empty p shells aren't projected on, so their neighbours' counts and shares take in part of that weight.", "The remaining notes are on the crystal's structure and ground state.", "r²SCAN can give a metal moments that are too large, or that the real one lacks, and can choose the wrong order."], "caution": "The crystal's structure or ground state is in some doubt; see the notes after the results.", "structure": {"cell": {"a": 5.405, "c": 7.356}, "sites": [["V", "4c", 0, 0.5, 0], ["Mn", "2a", 0, 0, 0], ["Ru", "2b", 0, 0, 0.5], ["Ru", "8f", 0.25, 0.25, 0.25]], "relaxed_in": "r²SCAN", "starting_structure": "a calculated one from the Alexandria database"}, "values": {"filled_shells": {"V 3d": {"electrons_per_atom": 3.8, "centre_eV": -2.04, "lower_mark_eV": -4.6, "upper_mark_eV": -0.3}, "Mn 3d": {"electrons_per_atom": 5.6, "centre_eV": -2.76, "lower_mark_eV": -4.6, "upper_mark_eV": -0.9}, "Ru 4d": {"electrons_per_atom": 7.3, "centre_eV": -2.84, "lower_mark_eV": -5.0, "upper_mark_eV": -0.6}}, "states_at_the_fermi_level_per_eV_per_atom": 1.16, "mean_states_per_eV_per_atom_in_ranges_from_the_fermi_level": {"−1.5 to 0 eV": 1.25, "−0.3 to 0 eV": 1.26, "0 to 0.3 eV": 1.03, "0 to 1.5 eV": 0.95}, "shares_at_the_fermi_level_percent": {"Ru 4d": 58, "V 3d": 23, "Mn 3d": 9, "the rest": 10}, "states_at_the_fermi_level_per_eV_per_atom_of_its_element": {"V 3d": 1.07, "Mn 3d": 0.81, "Ru 4d": 1.08}}, "ground_state": {"method": "r²SCAN", "program": "our DFT code", "energy_above_hull_meV_per_atom": 158, "magnetic_order": "ferrimagnetic", "kind_of_order_is_decided_in_this_method": false}, "notes_on_the_results": {"notes": ["Within 1.5 eV of the Fermi level the density of states, per eV and atom and averaged over about 0.1 eV, is highest (1.39) at −1.15 eV. Within 1.5 eV of the Fermi level it is lowest (0.60) at +0.75 eV.", "The remaining notes are on the crystal's structure and ground state.", "The magnetic order is undecided, since the lowest states are too close to rank with confidence."]}, "run_times": {"this_property": ["Our DFT code, r²SCAN single point with density of states (8 atoms, 9×9×9 k-mesh, 17×17×17 k-mesh for the density of states, spin-polarised): 32 s on 16 vCPUs (AMD EPYC)."]}}